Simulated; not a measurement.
{"formula": "CeGdZn2As2O2", "space_group": "P4mm", "property": "band gap", "method": {"name": "HSE06, without phonons or spin–orbit coupling", "program": "dft", "known_error": "We have no test on such magnets, and in our tests on 44 magnetic insulators of 3d metals HSE06 missed the measured gap by 0.7 eV on average."}, "notes": ["HSE06 with spin–orbit coupling isn't set up here for magnets.", "Spin–orbit coupling, which is left out, splits a partly filled f shell, and may change this gap markedly.", "The remaining notes are on the crystal's structure and ground state.", "r²SCAN leaves the 4f electron of trivalent Ce at the Fermi level, which can make an insulator a metal. A partly filled 4f shell has several states in r²SCAN, and a calculation can end in one that is up to 0.1 eV per atom above the lowest.", "r²SCAN can choose the wrong magnetic order, or give one to a crystal that really has none."], "caution": "The crystal's structure or ground state is in some doubt; see the notes after the results.", "values": {"band_gap_eV": 1.5, "gap_type": "direct", "valence_top_at": "Γ", "conduction_bottom_at": "Γ", "least_direct_gap_eV": 1.5, "band_gap_with_spin_orbit_eV": null}, "structure": {"cell": {"a": 4.01, "c": 8.981}, "sites": [["Ce", "1a", 0, 0, 0], ["Gd", "1b", 0.5, 0.5, 0.2591], ["Zn", "2c", 0.5, 0, 0.6301], ["As", "1a", 0, 0, 0.4552], ["As", "1b", 0.5, 0.5, 0.805], ["O", "2c", 0.5, 0, 0.1365]], "relaxed_in": "r²SCAN", "starting_structure": "a calculated one from the Open Quantum Materials Database"}, "ground_state": {"method": "r²SCAN", "program": "dft", "energy_above_hull_meV_per_atom": 3, "band_gap_eV": 0.12, "magnetic_order": "ferrimagnetic", "kind_of_order_is_decided_in_this_method": false}, "notes_on_the_results": {"notes": ["Both edges belong to the minority spin.", "The remaining notes are on the crystal's structure and ground state.", "The magnetic order is undecided, since the lowest states are too close to rank with confidence.", "A distortion to a lower symmetry shifts atoms by up to 0.03 Å, which is averaged out in the structure that is given."]}, "run_times": {"this_property": ["HSE06 single point with band energies, with its SCF unconverged (8 atoms, 60 k-points, bands at 8 k-points, spin-polarised): 50 s on 16 vCPUs (Intel Xeon).", "HSE06 single point with band energies (8 atoms, 60 k-points, bands at 8 k-points, spin-polarised): 6.6 min on 16 vCPUs (AMD EPYC).", "Together these used 2.0 vCPU-hours."]}}